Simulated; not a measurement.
{"formula": "Rb6Si10O23", "space_group": "Amm2", "property": "Bader charges", "method": {"name": "r²SCAN, with Bader's analysis of the density", "program": "our DFT code", "known_error": "In our tests on over 100 crystals, our DFT code's and VASP's mean charges of an element differed by 0.01 e in the median, and by about 0.3 e at most, in perchlorates, where our DFT code's match a calculation with all the electrons."}, "notes": ["Sites are numbered by element in the order of the structure's list, and are given only where an element's atoms differ by 0.05 e or more.", "A Bader charge is not an oxidation state: in a salt it's usually smaller, and in an alloy it also counts how the atoms share the space.", "Our own script averages the atoms' charges, and gives any maximum of the density on a bond between two like atoms of a non-metal or metalloid to those atoms.", "The remaining notes are on the crystal's structure and ground state.", "The gap in r²SCAN is typically 20 to 30% too narrow, by our tests."], "values": {"mean_charges_e": {"Rb": 0.89, "Si": 3.33, "O": -1.68}, "charges_of_unlike_sites_e": {"O1": -1.71, "O2": -1.64, "O3": -1.7, "O4": -1.7, "O5": -1.69, "O6": -1.64, "O7": -1.7, "O8": -1.69}, "mean_basin_volumes_Å3": {"Rb": 27.7, "Si": 2.8, "O": 18.5}}, "structure": {"cell": {"a": 8.122, "b": 16.454, "c": 9.348}, "sites": [["Rb", "2a", 0, 0, 0.0034], ["Rb", "2b", 0.5, 0, 0], ["Rb", "4d", 0, 0.121, 0.6343], ["Rb", "4e", 0.5, 0.1195, 0.6353], ["Si", "4c", 0.2001, 0, 0.3566], ["Si", "8f", 0.1898, 0.204, 0.9429], ["Si", "8f", 0.3117, 0.1697, 0.238], ["O", "2a", 0, 0, 0.3388], ["O", "4c", 0.2589, 0, 0.5161], ["O", "4d", 0, 0.2304, 0.9049], ["O", "4e", 0.5, 0.1743, 0.1809], ["O", "8f", 0.1993, 0.2138, 0.119], ["O", "8f", 0.2434, 0.1196, 0.8805], ["O", "8f", 0.2625, 0.0758, 0.2554], ["O", "8f", 0.2981, 0.2165, 0.3891]], "relaxed_in": "r²SCAN", "starting_structure": "a calculated one from the Materials Project"}, "ground_state": {"method": "r²SCAN", "program": "our DFT code", "energy_above_hull_meV_per_atom": 7, "magnetic_order": "none"}, "notes_on_the_results": {"notes": ["The remaining notes are on the crystal's structure and ground state.", "Another structure of this formula, a measured one (COD 1528018) in space group Amm2 too but with its atoms arranged differently, lies 6 meV per atom below the crystal."]}, "run_times": {"this_property": ["Our DFT code, r²SCAN single point with Bader charges (39 atoms, 72 k-points): 30 s on 16 vCPUs (AMD EPYC)."]}}